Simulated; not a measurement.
{"formula": "Ti2In2N", "space_group": "R-3m", "property": "surface energy and work function", "of": {"face": "(1 0 -1 1)", "termination": "half a plane of N, with Ti at 0.80 Å beneath it as cut"}, "method": {"name": "r²SCAN on a slab", "program": "dft", "known_error": "In our r²SCAN tests, work functions were 0.2 eV too low on average and up to 0.7 (37 faces of 16 crystals), and five elements' mean surface energies within 21% of measurement; compounds' are untested."}, "notes": ["The surface stress is rough: in our test on one face of a metal, it went from 0.8 to 1.9 N/m with the mesh and the thickness.", "The cut leaves half of one plane on each side, and a face that ends in a whole plane can have very different values.", "The cut breaks 16.4 Ti–Ti (2.80 to 3.14 Å), 13.2 In–In (3.14 Å), 9.9 Ti–N (2.11 Å) and 6.6 Ti–In (2.96 Å) bonds per nm², for the two new faces together.", "The slab is bare and stoichiometric. A learned potential (PET-OMat) chose its cut and starting positions, from which r²SCAN relaxed it. A reconstruction may have been missed, and no other thickness was tried."], "values": {"surface_energy_J_per_m2": 1.31, "work_function_eV": 4.15, "tensile_surface_stress_averaged_over_directions_N_per_m": 0.6, "outer_atoms_move_out_from_slab_middle_A": {"N": -0.37}}, "structure": {"cell": {"a": 3.143, "c": 28.895}, "sites": [["Ti", "6c", 0, 0, 0.2964], ["In", "6c", 0, 0, 0.4513], ["N", "3a", 0, 0, 0]], "relaxed_in": "r²SCAN", "starting_structure": "a calculated one from the Alexandria database", "slab": {"atoms": 60, "thickness_A": 16.3, "surface_cell": {"a": 6.29, "b": 9.8, "gamma": 99.2}}}, "ground_state": {"method": "r²SCAN", "program": "dft", "energy_above_hull_meV_per_atom": 35, "magnetic_order": "none"}, "notes_on_the_results": {"notes": ["Another cut of this face gives 1.44 J/m², as the mean of its two sides."]}, "run_times": {"this_property": ["The learned potential PET-OMat, first guess at the structure, which DFT may not use (5 atoms): 6 s on 4 vCPUs (AMD EPYC).", "The learned potential PET-OMat, screening and relaxations of candidate slabs, 3 runs (at most 112 atoms): from 58 s (1 face) to 2.9 min (14 faces) on 16 vCPUs (AMD EPYC), summing to 5.4 min.", "r²SCAN relaxation in a fixed cell (10 atoms, 144 k-points, cell with vacuum, 5 steps): 21 s on 4 vCPUs (AMD EPYC).", "r²SCAN single point, 2 runs: 19 s (10 atoms, 324 k-points, cell with vacuum) and 21 s (5 atoms, 2,268 k-points) on 4 vCPUs (Intel Xeon).", "r²SCAN relaxation in a fixed cell, 3 runs (cell with vacuum): from 43 s (30 atoms, 48 k-points, 6 steps) to 2.6 min (60 atoms, 24 k-points, 7 steps) on 16 vCPUs (AMD EPYC), summing to 4.7 min.", "r²SCAN single point, 4 runs: from 40 s (10 atoms, 1,296 k-points) to 1.9 min (30 atoms, 108 k-points, cell with vacuum) on 16 vCPUs (AMD EPYC), summing to 5.5 min.", "r²SCAN single point, 2 runs (5 atoms): 58 s (2,808 k-points) and 64 s (2,592 k-points) on 4 vCPUs (AMD EPYC).", "Together these used 4.4 vCPU-hours.", "These runs were for 4 cuts of its faces together."]}}